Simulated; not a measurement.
{"series": "Core levels of the products of the adsorption of SiMe2Cl2 on bare silicides and aluminides", "what_changes": "the compound", "about": "These values are gathered from the members' own records, and the series may have further members that aren't given here. A pair of members is compared in the methods that have both. The methods disagree on it if two put it in opposite orders, each by more than any stated margin, and it's otherwise too close to tell if one is within that margin. Signs are counted likewise. A percentage is null where the mean size is within the margin. Agreement between methods doesn't show that they're right.", "quantities": [{"quantity": "Si 2p3/2 binding energy from the Fermi level, in eV", "methods_and_checks": ["Plane-wave PAW DFT in VASP 6.6.1, as the difference of total energies with and without a core hole, corrected on a surface for the hole's periodic images. Each functional takes the same structure, which r²SCAN+rVV10 in our DFT code relaxed, mostly from a learned potential's proposal. Each element's binding energies are tied to one measured line, so the functionals' agreement on their size shows little, and it's their changes between members that test them. The runs have a frozen core, and on our test molecules r²SCAN's 2p shifts of Al, Si, P and S were on average 6 to 7% larger than all-electron PySCF's, by up to 0.6 eV, and some metals' were off by as large a share or more. A small shift whose initial- and final-state parts nearly cancel can be off by a larger one. A member with unlike atoms of an element gives the sort that its note names. Unless the quantity names an element, that atom can be of another element from one member to the next, as the one that binds comes first. Outside metals each face has its own zero, its vacuum level, so a change of binding energy between faces includes that of their potentials, and spectra wouldn't show it as it stands. Members can differ in their site and coverage, and their own records have the known errors."], "members": [{"member": "bare C54-TiSi₂(001)", "note": "2p3/2 of Si in C2H6ClSi, bonded to 2 C and Cl, and to Si of the surface; its sort is unchecked against measurements", "r²SCAN": 100.89, "RPBE": 100.84, "PBEsol": 100.87}, {"member": "bare CoSi₂(111), ending in a Si–Co–Si trilayer", "note": "2p3/2 of Si in C2H6ClSi, bonded to 2 C and Cl, and to Co of the surface; its sort is unchecked against measurements", "r²SCAN": 99.93, "RPBE": 99.98, "PBEsol": 100.03}, {"member": "bare NiSi(010), in the setting Pnma, whose b is the shortest axis", "note": "2p3/2 of Si in C2H6ClSi, bonded to 2 C and Cl, and to Si of the surface; its sort is unchecked against measurements", "r²SCAN": 100.62, "RPBE": 100.61, "PBEsol": 100.62}, {"member": "bare NiAl(110)", "note": "2p3/2 of Si in C2H6ClSi, bonded to 2 C and Cl, and to Ni of the surface; its sort is unchecked against measurements", "r²SCAN": 100.29, "RPBE": 100.31, "PBEsol": 100.35}, {"member": "bare RuAl(110)", "note": "2p3/2 of Si in C2H6Si, bonded to 2 C, and to 2 Ru of the surface; its sort is unchecked against measurements", "r²SCAN": 99.15, "RPBE": 99.24, "PBEsol": 99.32}], "agreement": {"margin": 0.1, "all methods": {"on_each_member's_sign": {"agree": 5, "disagree": 0}, "on_each_pair's_order": {"agree": 10, "disagree": 0}}, "RPBE against r²SCAN": {"on_each_member's_sign": {"agree": 5, "disagree": 0}, "on_each_pair's_order": {"agree": 10, "disagree": 0}, "mean_difference": 0.02, "mean_absolute_difference_as_percent_of_the_mean_size": 0.0, "mean_absolute_difference_in_changes_between_members_as_percent_of_their_mean_size": 8.2}, "PBEsol against r²SCAN": {"on_each_member's_sign": {"agree": 5, "disagree": 0}, "on_each_pair's_order": {"agree": 10, "disagree": 0}, "mean_difference": 0.062, "mean_absolute_difference_as_percent_of_the_mean_size": 0.1, "mean_absolute_difference_in_changes_between_members_as_percent_of_their_mean_size": 11.5}}}, {"quantity": "shift from free SiMe2Cl2's Si bonded to 2 C and 2 Cl, in eV", "methods_and_checks": ["Plane-wave PAW DFT in VASP 6.6.1, as the difference of total energies with and without a core hole, corrected on a surface for the hole's periodic images. Each functional takes the same structure, which r²SCAN+rVV10 in our DFT code relaxed, mostly from a learned potential's proposal. Each element's binding energies are tied to one measured line, so the functionals' agreement on their size shows little, and it's their changes between members that test them. The runs have a frozen core, and on our test molecules r²SCAN's 2p shifts of Al, Si, P and S were on average 6 to 7% larger than all-electron PySCF's, by up to 0.6 eV, and some metals' were off by as large a share or more. A small shift whose initial- and final-state parts nearly cancel can be off by a larger one. A member with unlike atoms of an element gives the sort that its note names. Unless the quantity names an element, that atom can be of another element from one member to the next, as the one that binds comes first. Outside metals each face has its own zero, its vacuum level, so a change of binding energy between faces includes that of their potentials, and spectra wouldn't show it as it stands. Members can differ in their site and coverage, and their own records have the known errors."], "members": [{"member": "bare C54-TiSi₂(001)", "note": "2p3/2 of Si in C2H6ClSi, bonded to 2 C and Cl, and to Si of the surface; counted from free SiMe2Cl2's Si bonded to 2 C and 2 Cl; its sort is unchecked against measurements", "r²SCAN": -3.41, "RPBE": -3.39, "PBEsol": -3.26}, {"member": "bare CoSi₂(111), ending in a Si–Co–Si trilayer", "note": "2p3/2 of Si in C2H6ClSi, bonded to 2 C and Cl, and to Co of the surface; counted from free SiMe2Cl2's Si bonded to 2 C and 2 Cl; its sort is unchecked against measurements", "r²SCAN": -2.84, "RPBE": -2.86, "PBEsol": -2.75}, {"member": "bare NiSi(010), in the setting Pnma, whose b is the shortest axis", "note": "2p3/2 of Si in C2H6ClSi, bonded to 2 C and Cl, and to Si of the surface; counted from free SiMe2Cl2's Si bonded to 2 C and 2 Cl; its sort is unchecked against measurements", "r²SCAN": -2.73, "RPBE": -2.75, "PBEsol": -2.63}, {"member": "bare NiAl(110)", "note": "2p3/2 of Si in C2H6ClSi, bonded to 2 C and Cl, and to Ni of the surface; counted from free SiMe2Cl2's Si bonded to 2 C and 2 Cl; its sort is unchecked against measurements", "r²SCAN": -2.94, "RPBE": -2.98, "PBEsol": -2.82}, {"member": "bare RuAl(110)", "note": "2p3/2 of Si in C2H6Si, bonded to 2 C, and to 2 Ru of the surface; counted from free SiMe2Cl2's Si bonded to 2 C and 2 Cl; its sort is unchecked against measurements", "r²SCAN": -4.17, "RPBE": -4.07, "PBEsol": -3.87}], "agreement": {"margin": 0.1, "all methods": {"on_each_member's_sign": {"agree": 5, "disagree": 0}, "on_each_pair's_order": {"agree": 9, "disagree": 0, "too_close_to_tell": 1}}, "RPBE against r²SCAN": {"on_each_member's_sign": {"agree": 5, "disagree": 0}, "on_each_pair's_order": {"agree": 9, "disagree": 0, "too_close_to_tell": 1}, "mean_difference": 0.008, "mean_absolute_difference_as_percent_of_the_mean_size": 1.2, "mean_absolute_difference_in_changes_between_members_as_percent_of_their_mean_size": 9.3}, "PBEsol against r²SCAN": {"on_each_member's_sign": {"agree": 5, "disagree": 0}, "on_each_pair's_order": {"agree": 9, "disagree": 0, "too_close_to_tell": 1}, "mean_difference": 0.152, "mean_absolute_difference_as_percent_of_the_mean_size": 4.7, "mean_absolute_difference_in_changes_between_members_as_percent_of_their_mean_size": 13.6}}}, {"quantity": "Cl 2p3/2 binding energy from the Fermi level, in eV", "methods_and_checks": ["Plane-wave PAW DFT in VASP 6.6.1, as the difference of total energies with and without a core hole, corrected on a surface for the hole's periodic images. Each functional takes the same structure, which r²SCAN+rVV10 in our DFT code relaxed, mostly from a learned potential's proposal. Each element's binding energies are tied to one measured line, so the functionals' agreement on their size shows little, and it's their changes between members that test them. The runs have a frozen core, and on our test molecules r²SCAN's 2p shifts of Al, Si, P and S were on average 6 to 7% larger than all-electron PySCF's, by up to 0.6 eV, and some metals' were off by as large a share or more. A small shift whose initial- and final-state parts nearly cancel can be off by a larger one. A member with unlike atoms of an element gives the sort that its note names. Unless the quantity names an element, that atom can be of another element from one member to the next, as the one that binds comes first. Outside metals each face has its own zero, its vacuum level, so a change of binding energy between faces includes that of their potentials, and spectra wouldn't show it as it stands. Members can differ in their site and coverage, and their own records have the known errors."], "members": [{"member": "bare C54-TiSi₂(001)", "note": "2p3/2 of Cl, bonded to Ti of the surface; its sort is unchecked against measurements", "r²SCAN": 198.15, "RPBE": 198.16, "PBEsol": 198.2}, {"member": "bare CoSi₂(111), ending in a Si–Co–Si trilayer", "note": "2p3/2 of Cl, bonded to Si and Co of the surface; its sort is unchecked against measurements", "r²SCAN": 198.81, "RPBE": 198.84, "PBEsol": 198.9}, {"member": "bare NiSi(010), in the setting Pnma, whose b is the shortest axis", "note": "2p3/2 of Cl, bonded to Si of the surface; its sort is unchecked against measurements", "r²SCAN": 198.79, "RPBE": 198.78, "PBEsol": 198.8}, {"member": "bare NiAl(110)", "note": "2p3/2 of Cl, bonded to Al and Ni of the surface; its sort is unchecked against measurements", "r²SCAN": 198.55, "RPBE": 198.57, "PBEsol": 198.62}, {"member": "bare RuAl(110)", "note": "2p3/2 of Cl, bonded to Al and 2 Ru of the surface; its sort is unchecked against measurements", "r²SCAN": 198.83, "RPBE": 198.89, "PBEsol": 198.95}], "agreement": {"margin": 0.1, "all methods": {"on_each_member's_sign": {"agree": 5, "disagree": 0}, "on_each_pair's_order": {"agree": 7, "disagree": 0, "too_close_to_tell": 3}}, "RPBE against r²SCAN": {"on_each_member's_sign": {"agree": 5, "disagree": 0}, "on_each_pair's_order": {"agree": 7, "disagree": 0, "too_close_to_tell": 3}, "mean_difference": 0.022, "mean_absolute_difference_as_percent_of_the_mean_size": 0.0, "mean_absolute_difference_in_changes_between_members_as_percent_of_their_mean_size": 9.9}, "PBEsol against r²SCAN": {"on_each_member's_sign": {"agree": 5, "disagree": 0}, "on_each_pair's_order": {"agree": 7, "disagree": 0, "too_close_to_tell": 3}, "mean_difference": 0.068, "mean_absolute_difference_as_percent_of_the_mean_size": 0.0, "mean_absolute_difference_in_changes_between_members_as_percent_of_their_mean_size": 16.0}}}, {"quantity": "shift from free SiMe2Cl2's Cl bonded to Si, in eV", "methods_and_checks": ["Plane-wave PAW DFT in VASP 6.6.1, as the difference of total energies with and without a core hole, corrected on a surface for the hole's periodic images. Each functional takes the same structure, which r²SCAN+rVV10 in our DFT code relaxed, mostly from a learned potential's proposal. Each element's binding energies are tied to one measured line, so the functionals' agreement on their size shows little, and it's their changes between members that test them. The runs have a frozen core, and on our test molecules r²SCAN's 2p shifts of Al, Si, P and S were on average 6 to 7% larger than all-electron PySCF's, by up to 0.6 eV, and some metals' were off by as large a share or more. A small shift whose initial- and final-state parts nearly cancel can be off by a larger one. A member with unlike atoms of an element gives the sort that its note names. Unless the quantity names an element, that atom can be of another element from one member to the next, as the one that binds comes first. Outside metals each face has its own zero, its vacuum level, so a change of binding energy between faces includes that of their potentials, and spectra wouldn't show it as it stands. Members can differ in their site and coverage, and their own records have the known errors."], "members": [{"member": "bare C54-TiSi₂(001)", "note": "2p3/2 of Cl, bonded to Ti of the surface; counted from free SiMe2Cl2's Cl bonded to Si; its sort is unchecked against measurements", "r²SCAN": -3.91, "RPBE": -3.92, "PBEsol": -3.77}, {"member": "bare CoSi₂(111), ending in a Si–Co–Si trilayer", "note": "2p3/2 of Cl, bonded to Si and Co of the surface; counted from free SiMe2Cl2's Cl bonded to Si; its sort is unchecked against measurements", "r²SCAN": -1.72, "RPBE": -1.84, "PBEsol": -1.71}, {"member": "bare NiSi(010), in the setting Pnma, whose b is the shortest axis", "note": "2p3/2 of Cl, bonded to Si of the surface; counted from free SiMe2Cl2's Cl bonded to Si; its sort is unchecked against measurements", "r²SCAN": -2.31, "RPBE": -2.42, "PBEsol": -2.28}, {"member": "bare NiAl(110)", "note": "2p3/2 of Cl, bonded to Al and Ni of the surface; counted from free SiMe2Cl2's Cl bonded to Si; its sort is unchecked against measurements", "r²SCAN": -2.45, "RPBE": -2.55, "PBEsol": -2.38}, {"member": "bare RuAl(110)", "note": "2p3/2 of Cl, bonded to Al and 2 Ru of the surface; counted from free SiMe2Cl2's Cl bonded to Si; its sort is unchecked against measurements", "r²SCAN": -2.24, "RPBE": -2.27, "PBEsol": -2.06}], "agreement": {"margin": 0.1, "all methods": {"on_each_member's_sign": {"agree": 5, "disagree": 0}, "on_each_pair's_order": {"agree": 8, "disagree": 0, "too_close_to_tell": 2}}, "RPBE against r²SCAN": {"on_each_member's_sign": {"agree": 5, "disagree": 0}, "on_each_pair's_order": {"agree": 9, "disagree": 0, "too_close_to_tell": 1}, "mean_difference": -0.074, "mean_absolute_difference_as_percent_of_the_mean_size": 2.9, "mean_absolute_difference_in_changes_between_members_as_percent_of_their_mean_size": 6.5}, "PBEsol against r²SCAN": {"on_each_member's_sign": {"agree": 5, "disagree": 0}, "on_each_pair's_order": {"agree": 8, "disagree": 0, "too_close_to_tell": 2}, "mean_difference": 0.086, "mean_absolute_difference_as_percent_of_the_mean_size": 3.4, "mean_absolute_difference_in_changes_between_members_as_percent_of_their_mean_size": 9.8}}}, {"quantity": "C 1s binding energy from the Fermi level, in eV", "methods_and_checks": ["Plane-wave PAW DFT in VASP 6.6.1, as the difference of total energies with and without a core hole, corrected on a surface for the hole's periodic images. Each functional takes the same structure, which r²SCAN+rVV10 in our DFT code relaxed, mostly from a learned potential's proposal. Each element's binding energies are tied to one measured line, so the functionals' agreement on their size shows little, and it's their changes between members that test them. The runs have a frozen core, and on our test molecules r²SCAN's 2p shifts of Al, Si, P and S were on average 6 to 7% larger than all-electron PySCF's, by up to 0.6 eV, and some metals' were off by as large a share or more. A small shift whose initial- and final-state parts nearly cancel can be off by a larger one. A member with unlike atoms of an element gives the sort that its note names. Unless the quantity names an element, that atom can be of another element from one member to the next, as the one that binds comes first. Outside metals each face has its own zero, its vacuum level, so a change of binding energy between faces includes that of their potentials, and spectra wouldn't show it as it stands. Members can differ in their site and coverage, and their own records have the known errors."], "members": [{"member": "bare C54-TiSi₂(001)", "note": "1s of C in C2H6ClSi, bonded to 3 H and Si; its sort is unchecked against measurements", "r²SCAN": 284.65, "RPBE": 284.65, "PBEsol": 284.63}, {"member": "bare CoSi₂(111), ending in a Si–Co–Si trilayer", "note": "1s of C in C2H6ClSi, bonded to 3 H and Si; its sort is unchecked against measurements", "r²SCAN": 283.04, "RPBE": 283.16, "PBEsol": 283.19}, {"member": "bare NiSi(010), in the setting Pnma, whose b is the shortest axis", "note": "1s of C in C2H6ClSi, bonded to 3 H and Si; its sort is unchecked against measurements", "r²SCAN": 284.12, "RPBE": 284.17, "PBEsol": 284.13}, {"member": "bare NiAl(110)", "note": "1s of C in C2H6ClSi, bonded to 3 H and Si; its sort is unchecked against measurements", "r²SCAN": 283.76, "RPBE": 283.82, "PBEsol": 283.82}, {"member": "bare RuAl(110)", "note": "1s of C in C2H6Si, bonded to 3 H and Si; its sort is unchecked against measurements", "r²SCAN": 283.44, "RPBE": 283.51, "PBEsol": 283.51}], "agreement": {"margin": 0.1, "all methods": {"on_each_member's_sign": {"agree": 5, "disagree": 0}, "on_each_pair's_order": {"agree": 10, "disagree": 0}}, "RPBE against r²SCAN": {"on_each_member's_sign": {"agree": 5, "disagree": 0}, "on_each_pair's_order": {"agree": 10, "disagree": 0}, "mean_difference": 0.06, "mean_absolute_difference_as_percent_of_the_mean_size": 0.0, "mean_absolute_difference_in_changes_between_members_as_percent_of_their_mean_size": 6.7}, "PBEsol against r²SCAN": {"on_each_member's_sign": {"agree": 5, "disagree": 0}, "on_each_pair's_order": {"agree": 10, "disagree": 0}, "mean_difference": 0.054, "mean_absolute_difference_as_percent_of_the_mean_size": 0.0, "mean_absolute_difference_in_changes_between_members_as_percent_of_their_mean_size": 10.3}}}, {"quantity": "shift from free SiMe2Cl2's C bonded to 3 H and Si, in eV", "methods_and_checks": ["Plane-wave PAW DFT in VASP 6.6.1, as the difference of total energies with and without a core hole, corrected on a surface for the hole's periodic images. Each functional takes the same structure, which r²SCAN+rVV10 in our DFT code relaxed, mostly from a learned potential's proposal. Each element's binding energies are tied to one measured line, so the functionals' agreement on their size shows little, and it's their changes between members that test them. The runs have a frozen core, and on our test molecules r²SCAN's 2p shifts of Al, Si, P and S were on average 6 to 7% larger than all-electron PySCF's, by up to 0.6 eV, and some metals' were off by as large a share or more. A small shift whose initial- and final-state parts nearly cancel can be off by a larger one. A member with unlike atoms of an element gives the sort that its note names. Unless the quantity names an element, that atom can be of another element from one member to the next, as the one that binds comes first. Outside metals each face has its own zero, its vacuum level, so a change of binding energy between faces includes that of their potentials, and spectra wouldn't show it as it stands. Members can differ in their site and coverage, and their own records have the known errors."], "members": [{"member": "bare C54-TiSi₂(001)", "note": "1s of C in C2H6ClSi, bonded to 3 H and Si; counted from free SiMe2Cl2's C bonded to 3 H and Si; its sort is unchecked against measurements", "r²SCAN": -2.11, "RPBE": -2.17, "PBEsol": -2.1}, {"member": "bare CoSi₂(111), ending in a Si–Co–Si trilayer", "note": "1s of C in C2H6ClSi, bonded to 3 H and Si; counted from free SiMe2Cl2's C bonded to 3 H and Si; its sort is unchecked against measurements", "r²SCAN": -2.19, "RPBE": -2.26, "PBEsol": -2.17}, {"member": "bare NiSi(010), in the setting Pnma, whose b is the shortest axis", "note": "1s of C in C2H6ClSi, bonded to 3 H and Si; counted from free SiMe2Cl2's C bonded to 3 H and Si; its sort is unchecked against measurements", "r²SCAN": -1.69, "RPBE": -1.77, "PBEsol": -1.71}, {"member": "bare NiAl(110)", "note": "1s of C in C2H6ClSi, bonded to 3 H and Si; counted from free SiMe2Cl2's C bonded to 3 H and Si; its sort is unchecked against measurements", "r²SCAN": -1.94, "RPBE": -2.04, "PBEsol": -1.94}, {"member": "bare RuAl(110)", "note": "1s of C in C2H6Si, bonded to 3 H and Si; counted from free SiMe2Cl2's C bonded to 3 H and Si; its sort is unchecked against measurements", "r²SCAN": -2.34, "RPBE": -2.39, "PBEsol": -2.26}], "agreement": {"margin": 0.1, "all methods": {"on_each_member's_sign": {"agree": 5, "disagree": 0}, "on_each_pair's_order": {"agree": 8, "disagree": 0, "too_close_to_tell": 2}}, "RPBE against r²SCAN": {"on_each_member's_sign": {"agree": 5, "disagree": 0}, "on_each_pair's_order": {"agree": 9, "disagree": 0, "too_close_to_tell": 1}, "mean_difference": -0.072, "mean_absolute_difference_as_percent_of_the_mean_size": 3.5, "mean_absolute_difference_in_changes_between_members_as_percent_of_their_mean_size": 7.7}, "PBEsol against r²SCAN": {"on_each_member's_sign": {"agree": 5, "disagree": 0}, "on_each_pair's_order": {"agree": 8, "disagree": 0, "too_close_to_tell": 2}, "mean_difference": 0.018, "mean_absolute_difference_as_percent_of_the_mean_size": 1.3, "mean_absolute_difference_in_changes_between_members_as_percent_of_their_mean_size": 14.2}}}, {"quantity": "shift from the substrate's own line, of a surface atom that the species has changed, in eV", "methods_and_checks": ["Plane-wave PAW DFT in VASP 6.6.1, as the difference of total energies with and without a core hole, corrected on a surface for the hole's periodic images. Each functional takes the same structure, which r²SCAN+rVV10 in our DFT code relaxed, mostly from a learned potential's proposal. Each element's binding energies are tied to one measured line, so the functionals' agreement on their size shows little, and it's their changes between members that test them. The runs have a frozen core, and on our test molecules r²SCAN's 2p shifts of Al, Si, P and S were on average 6 to 7% larger than all-electron PySCF's, by up to 0.6 eV, and some metals' were off by as large a share or more. A small shift whose initial- and final-state parts nearly cancel can be off by a larger one. A member with unlike atoms of an element gives the sort that its note names. Unless the quantity names an element, that atom can be of another element from one member to the next, as the one that binds comes first. Outside metals each face has its own zero, its vacuum level, so a change of binding energy between faces includes that of their potentials, and spectra wouldn't show it as it stands. Members can differ in their site and coverage, and their own records have the known errors."], "members": [{"member": "bare C54-TiSi₂(001)", "note": "2p3/2 of surface Ti bonded to 8 Si, and to Cl of the species; its sort is unchecked against measurements", "r²SCAN": 0.63, "RPBE": 0.57, "PBEsol": 0.58}, {"member": "bare CoSi₂(111), ending in a Si–Co–Si trilayer", "note": "2p3/2 of surface Co bonded to 7 Si, and to Cl of the species; its sort is unchecked against measurements", "r²SCAN": -0.27, "RPBE": -0.28, "PBEsol": -0.26}, {"member": "bare NiSi(010), in the setting Pnma, whose b is the shortest axis", "note": "2p3/2 of surface Ni bonded to 4 Si, and to Cl of the species; its sort is unchecked against measurements", "r²SCAN": -0.91, "RPBE": -0.89, "PBEsol": -0.88}, {"member": "bare NiAl(110)", "note": "2p3/2 of surface Ni bonded to 6 Al and 4 Ni, and to Si of the species; its sort is unchecked against measurements", "r²SCAN": 0.55, "RPBE": 0.49, "PBEsol": 0.46}, {"member": "bare RuAl(110)", "note": "3d5/2 of surface Ru bonded to 6 Al and 4 Ru, and to Si and Cl of the species; its sort is unchecked against measurements", "r²SCAN": 0.28, "RPBE": 0.27, "PBEsol": 0.27}], "agreement": {"margin": 0.1, "all methods": {"on_each_member's_sign": {"agree": 5, "disagree": 0}, "on_each_pair's_order": {"agree": 9, "disagree": 0, "too_close_to_tell": 1}}, "RPBE against r²SCAN": {"on_each_member's_sign": {"agree": 5, "disagree": 0}, "on_each_pair's_order": {"agree": 9, "disagree": 0, "too_close_to_tell": 1}, "mean_difference": -0.024, "mean_absolute_difference_as_percent_of_the_mean_size": 6.1, "mean_absolute_difference_in_changes_between_members_as_percent_of_their_mean_size": 5.4}, "PBEsol against r²SCAN": {"on_each_member's_sign": {"agree": 5, "disagree": 0}, "on_each_pair's_order": {"agree": 9, "disagree": 0, "too_close_to_tell": 1}, "mean_difference": -0.022, "mean_absolute_difference_as_percent_of_the_mean_size": 7.2, "mean_absolute_difference_in_changes_between_members_as_percent_of_their_mean_size": 7.7}}}]}